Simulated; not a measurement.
{"formula": "Y4CI5", "space_group": "C2/m", "property": "plasma frequency and Fermi velocity", "method": {"name": "r²SCAN+rVV10", "program": "The DFT code and BoltzTraP2 26.3.1", "known_error": "In our tests on 28 metals, its plasma frequencies missed the measured ones by 13% in the median and were mostly too high, most of all in the magnets Fe and FeSn, at 1.7 and 2.6 times the measured."}, "notes": ["BoltzTraP2 interpolated the bands from 1453 irreducible k-points. The sums over the Fermi surface are at 300 K, without spin–orbit coupling. The plasma frequency is Drude's, unscreened. All electrons are taken to have one mean free path λ, which isn't calculated. Correlations that make electrons heavier are left out."], "structure": {"cell": {"a": 18.557, "b": 3.958, "c": 8.494, "beta": 103.07}, "sites": [["Y", "4i", 0.1332, 0, 0.0671], ["Y", "4i", 0.4996, 0, 0.1905], ["C", "2a", 0, 0, 0], ["I", "2c", 0, 0, 0.5], ["I", "4i", 0.3294, 0, 0.1807], ["I", "4i", 0.3332, 0, 0.6529]], "relaxed_in": "r²SCAN+rVV10", "starting_structure": "a calculated one from the Materials Project"}, "values": {"plasma_frequency_eV": 1.63, "rms_fermi_velocity_1e5_m_per_s": 2.58, "resistivity_times_mean_free_path_1e-16_ohm_m2": 56.3, "lowest_plasma_frequency_eV": 0.43, "highest_plasma_frequency_eV": 2.56, "resistivity_times_mean_free_path_along_best_axis_1e-16_ohm_m2": 26.5, "resistivity_times_mean_free_path_along_worst_axis_1e-16_ohm_m2": 416}, "ground_state": {"method": "r²SCAN+rVV10", "program": "dft", "energy_above_hull_meV_per_atom": 0, "magnetic_order": "none"}, "notes_on_the_results": {"notes": ["The plasma frequency is 2.56 eV along b, 1.09 along c and 0.43 normal to the bc plane, with a root mean square of 1.63. On their own k-mesh, these sums have 0.46 states per eV and atom at the Fermi level.", "The resistivity times λ is 26.5 × 10⁻¹⁶ Ω m² along b, 76.0 at 2° from c and 416 at 2° from the normal to the bc plane, with a harmonic mean of 56.3."]}, "run_times": {"this_property": ["r²SCAN+rVV10 single point with band energies, 8 runs (10 atoms, 160 k-points): from 15 s (bands at 82 k-points) to 33 s (bands at 726 k-points) on 16 vCPUs (AMD EPYC), summing to 3.1 min.", "BoltzTraP2, band interpolation and Boltzmann transport, 4 runs (10 atoms, 3 bands): from 2 s (205 irreducible k-points) to 14 s (1,453 irreducible k-points) on 4 vCPUs (AMD EPYC), summing to 22 s.", "Together these used 51 vCPU-minutes."]}}